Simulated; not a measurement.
{"property": "core-level binding energies and their shifts (XPS)", "surface": "bare NiAl(110)", "species": "HNEt2 (diethylamine), adsorbed whole. Its N is bonded to 1 Al of the surface.", "structure_from": "r²SCAN+rVV10 in our DFT code relaxed it, after a search with a learned potential. It's the lowest structure found in which the adsorbate stays whole, and its reactions, which may lead lower, weren't searched for. In that functional it lies at -1.22 eV from the clean slab and the free adsorbate.", "series": ["Core levels after adsorption of the secondary amines on bare NiAl(110), changing the alkyl groups", "Core levels after adsorption of HNEt2 on bare silicides and aluminides, changing the compound"], "slab": "The slab was cut from the bulk crystal, with 4 atomic layers. The lowest 2 are held at the bulk's places. Here its cell has 32 Ni, 32 Al, 4 C, N and 11 H in all, on 0.92 nm², which makes 1.08 of the added species per nm².", "definition": "A binding energy is the energy that takes one electron out of that atom's core shell, with the other electrons relaxed and the nuclei held, as in the main line of an X-ray photoelectron spectrum (XPS). It counts from the Fermi level. For a shift from a gas, the clean face's work function is added. A shift is this line less the other, so that a positive one is a higher binding energy. Its initial-state part is the change in the depth of the shell's Kohn–Sham level without a hole, and its final-state part is the rest, which is negative where the hole is better screened. Satellites, multiplets and vibrations are left out.", "method": "Plane-wave PAW DFT in VASP 6.6.1, in r²SCAN, RPBE and PBEsol, all on that one structure, with a cutoff of 450 eV, real-space projectors, Gaussian smearing of 0.15 eV, a Γ-centred 3×3 mesh, and the Coulomb kernel cut off across the vacuum. The PAW files are Ni, Al_GW, C, N_GW and H. Each energy is the difference of two self-consistent total energies, with and without the hole (ΔSCF). The hole is spherical and has no spin, and the rest of the core is frozen. The runs have no spin. The electron goes to the Fermi level. Our own classical correction, for a charge and its mirror image with the calculated dipole, takes out the repulsion of the hole's periodic images. Charges are Bader's, from critic2, and count the hole's own. They're only a rough guide to a shift, since a hole makes its atom's basin swell, and the border between two atoms of one element moves easily. So a species' gain of Bader electrons overstates what the hole draws from the slab, most of all where its atom is bonded to the surface. A bond here is a distance within about 0.4 Å of the sum of two covalent radii.", "scale": "The calculation gives only differences, so each functional is made to match one measured line of each element, which no shift depends on: N 1s at 405.52 eV in NH3 gas (as given by Jana and Herbert, 2023); C 1s at 290.84 eV in CH4 gas (as given by Wang and Chong, 2025); Al 2p3/2 at 72.7 eV from the Fermi level in aluminium (as given by Preobrajenski et al., 2021); Ni 2p3/2 at 852.8 eV from the Fermi level in NiAl (as given by Hsu et al., 1988).", "known_errors": "Our lab check was on faces of metals, clean and with atoms or small molecules. r²SCAN missed 19 measured shifts of the substrate's own top atoms by 0.07 eV on average, or 20% of their mean size (RPBE by 0.06 eV and PBEsol by 0.06 eV), and by 0.1 at most, and had the right sign in 15 of the 15 of 0.2 eV or more. It missed 34 binding energies by 0.20 eV on average, or 0.05% (RPBE by 0.26 eV and PBEsol by 0.27 eV), and by 0.7 at most. In a change of those from one species or surface to another it missed by 0.29 eV, or 23% of the changes' mean size. That met our own marks. It had no case like this one, with such a species on this sort of substrate, so these values' errors may be larger. The scale of Al is set in a metallic crystal, and carries over to other materials less well. On such scales r²SCAN's binding energies of gases were off from measurements by -0.1 to +0.1 eV for Sn, -1.2 to -0.3 eV for Ti, -1.1 to -0.3 eV for Cr, +0.3 to +0.4 eV for Fe and +0.2 to +0.9 eV for Co (at most 0.3%), and no other element was tested. A distance between such a line and another element's has that error too, and shifts between like compounds should be surer. On the molecules by which we chose the PAW files, r²SCAN's shifts differed on average from those of all-electron PySCF, whose whole core relaxes, by 0.04 eV for N (1%; 8 molecules; 0.02 eV in the final-state part alone), 0.05 eV for C (1%; 10 molecules; 0.03 eV in the final-state part alone), 0.15 eV for Al (6%; 6 molecules; 0.09 eV in the final-state part alone) and 0.08 eV for Ni (8%; 3 molecules; 0.23 eV in the final-state part alone). In tests on Al, Cu or Ru, a line moved by 0.02 eV on average and 0.07 at most with the holes twice as far apart, at the same coverage (6 holes, in PBEsol); by 0.01 eV on average and 0.02 at most with a finer k-mesh (6 holes, in PBEsol); by 0.04 eV on average and 0.14 at most with a cutoff of 600 eV and exact projectors (6 holes, in r²SCAN). At the top of a tall species the holes' distance moved one by 0.11 eV. No thicker slab of a metal was tested. No shift of a surface species from a free molecule was checked against measurements, and such a one also has the error of the face's vacuum level. The lines are for this coverage, and include the field of the species in the other cells. In three PBEsol tests outside metals, a quarter of the coverage moved a line by 0.14 to 0.37 eV, or 14 to 27% of the species' change to the vacuum level. A line also depends on its structure: bonds 0.02 Å shorter moved one molecule's Hf 4f by 0.22 eV.", "substrate": {"about": "Its own lines are of a hole in a supercell of 128 atoms of the bulk crystal, at the slab's calculated lattice. The scales' crystals have lattices of their own, so even a pure metal's line can differ a little from the one that sets its scale.", "binding_energy_eV": {"Ni 2p3/2": {"r²SCAN": 852.87, "RPBE": 852.87, "PBEsol": 852.87}, "Al 2p3/2": {"r²SCAN": 72.42, "RPBE": 72.48, "PBEsol": 72.46}}, "clean_face's_work_function_eV": {"r²SCAN": 4.83, "RPBE": 4.62, "PBEsol": 4.81}, "work_function_with_the_species_in_r²SCAN_eV": 3.52}, "lines": [{"line": "N 1s", "atom": "N1", "which_is": "N in HNEt2, bonded to H and 2 C, and to Al of the surface", "atoms_like_it_with_itself": 1, "bond_lengths_ang": {"H": [1.02], "C": [1.48, 1.49], "surface Al": [2.11]}, "height_over_the_clean_face's_outermost_heavy_atom_ang": 2.4, "binding_energy_eV": {"r²SCAN": 399.97, "RPBE": 400.0, "PBEsol": 400.03}, "shifts": [{"from": "free HNEt2's N bonded to H and 2 C", "eV": {"r²SCAN": 0.36, "RPBE": 0.21, "PBEsol": 0.31}, "initial-state_part_in_r²SCAN_eV": 2.94, "final-state_part_in_r²SCAN_eV": -2.58}], "in_r²SCAN": {"bader_charge_without_and_with_the_hole_e": [-1.31, -1.29], "species'_gain_of_bader_electrons_with_the_hole": 0.34, "correction_for_the_hole's_images_already_included_eV": -0.08}}, {"line": "C 1s", "atom": "C2", "which_is": "C in HNEt2, bonded to 2 H, N and C", "atoms_like_it_with_itself": 2, "bond_lengths_ang": {"H": [1.09, 1.1], "N": [1.48], "C": [1.52]}, "height_over_the_clean_face's_outermost_heavy_atom_ang": 3.0, "doubt": "With a hole in every cell the work function is under 2 eV, so the species probably draws too many electrons. In one such test, putting the holes twice as far apart cut those by 30%, and the line by 0.11 eV.", "binding_energy_eV": {"r²SCAN": 286.01, "RPBE": 286.01, "PBEsol": 285.98}, "shifts": [{"from": "free HNEt2's C bonded to 2 H, N and C", "eV": {"r²SCAN": -0.41, "RPBE": -0.56, "PBEsol": -0.5}, "initial-state_part_in_r²SCAN_eV": 1.69, "final-state_part_in_r²SCAN_eV": -2.1}], "in_r²SCAN": {"bader_charge_without_and_with_the_hole_e": [0.29, -0.78], "species'_gain_of_bader_electrons_with_the_hole": 0.33, "correction_for_the_hole's_images_already_included_eV": -0.13}}, {"line": "C 1s", "atom": "C3", "which_is": "C in HNEt2, bonded to 3 H and C", "atoms_like_it_with_itself": 2, "bond_lengths_ang": {"H": [1.09, 1.09, 1.09], "C": [1.51]}, "height_over_the_clean_face's_outermost_heavy_atom_ang": 3.4, "doubt": "With a hole in every cell the work function is under 2 eV, so the species probably draws too many electrons. In one such test, putting the holes twice as far apart cut those by 30%, and the line by 0.11 eV.", "binding_energy_eV": {"r²SCAN": 285.22, "RPBE": 285.26, "PBEsol": 285.17}, "shifts": [{"from": "free HNEt2's C bonded to 3 H and C", "eV": {"r²SCAN": -0.5, "RPBE": -0.63, "PBEsol": -0.59}, "initial-state_part_in_r²SCAN_eV": 1.36, "final-state_part_in_r²SCAN_eV": -1.86}], "in_r²SCAN": {"bader_charge_without_and_with_the_hole_e": [-0.02, -1.13], "species'_gain_of_bader_electrons_with_the_hole": 0.31, "range_of_the_like_atoms'_initial-state_shifts_from_this_one_eV": [0.0, 0.25], "correction_for_the_hole's_images_already_included_eV": -0.16}}, {"line": "Al 2p3/2", "atom": "Al4", "which_is": "surface Al bonded to 6 Ni and 2 Al, and to N of the species", "atoms_like_it_with_itself": 1, "bond_lengths_ang": {"Ni": [2.5, 2.52, 2.52, 2.54, 2.73, 2.74], "Al": [2.87, 2.91], "species N": [2.11]}, "height_over_the_clean_face's_outermost_heavy_atom_ang": 0.3, "binding_energy_eV": {"r²SCAN": 72.72, "RPBE": 72.78, "PBEsol": 72.76}, "shifts": [{"from": "the substrate's own line", "eV": {"r²SCAN": 0.3, "RPBE": 0.3, "PBEsol": 0.31}, "initial-state_part_in_r²SCAN_eV": 0.43, "final-state_part_in_r²SCAN_eV": -0.13}], "in_r²SCAN": {"bader_charge_without_and_with_the_hole_e": [1.73, 0.33], "correction_for_the_hole's_images_already_included_eV": 0.0}}], "agreement_of_the_functionals": {"shifts_whose_sign_they_agree_on": 4, "shifts_whose_sign_they_disagree_on": 0, "their_mean_span": "0.11 eV, or 28% of the shifts' mean size"}, "clean_face's_top_atoms'_binding_energies_in_r²SCAN_eV": ["Al bonded to 6 Ni and 4 Al, 0.0 Å deep: 72.25", "Al bonded to 8 Ni and 6 Al, 2.1 Å deep: 72.27"], "structure": {"about": "In Å, with z along the outward normal. The atoms with lines are numbered, and the rest of the species and the slab's nearest atoms follow.", "cell_ang": [[11.43, 0.0, 0.0], [-5.715, 8.082, 0.0], [0.0, 0.0, 22.0]], "atoms": ["N1 0.00 0.00 0.00", "C2 -1.07 -0.78 0.66", "C3 -0.75 2.13 1.09", "Al4 -0.19 0.22 -2.09", "C -0.70 -1.28 2.05", "C 0.42 1.22 0.75", "H 0.22 -1.88 2.01", "H -0.55 -0.47 2.76", "H -1.49 -1.92 2.43", "H -1.29 -1.63 0.00", "H -1.97 -0.17 0.69", "H 0.82 -0.62 -0.04", "H 1.12 1.75 0.10", "H 0.96 0.93 1.65", "H -0.37 3.08 1.46", "H -1.35 2.33 0.20", "H -1.40 1.70 1.86", "Ni -1.60 2.23 -2.54", "Ni -1.61 -1.81 -2.56", "Ni 1.26 2.23 -2.55", "Ni 1.27 -1.81 -2.56", "Ni -1.58 0.21 -4.44", "Ni 1.23 0.21 -4.44", "Al -3.04 0.22 -2.38", "Al 2.71 0.21 -2.39", "Al -0.17 2.24 -4.44", "Al -0.17 -1.81 -4.44", "Al -0.17 4.25 -2.36", "Al -0.17 -3.82 -2.36"]}, "run_times": ["the ground state of a slab in VASP, in PBEsol and then RPBE and then r²SCAN (80 atoms): 1,411 s on 16 vCPUs (AMD EPYC).", "a core hole of a slab in VASP, in PBEsol and then RPBE and then r²SCAN, 4 runs (80 atoms): 533 to 1,533 s each on 16 vCPUs (AMD EPYC)."]}